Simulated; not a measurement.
{"formula": "BaPO3F", "space_group": "P2_1/c", "property": "Bader charges", "method": {"name": "r²SCAN, with Bader's analysis of the density", "program": "our DFT code", "known_error": "In our tests on over 100 crystals, our DFT code's and VASP's mean charges of an element differed by 0.01 e in the median, and by about 0.3 e at most, in perchlorates, where our DFT code's match a calculation with all the electrons."}, "notes": ["A Bader charge is not an oxidation state: in a salt it's usually smaller, and in an alloy it also counts how the atoms share the space.", "Our own script averages the atoms' charges, and gives any maximum of the density on a bond between two like atoms of a non-metal or metalloid to those atoms.", "The remaining notes are on the crystal's structure and ground state.", "The gap in r²SCAN is typically 20 to 30% too narrow, by our tests."], "values": {"mean_charges_e": {"Ba": 1.72, "P": 3.86, "O": -1.57, "F": -0.86}, "mean_basin_volumes_Å3": {"Ba": 23.9, "P": 2.9, "O": 16.3, "F": 14.4}}, "structure": {"cell": {"a": 9.307, "b": 8.716, "c": 9.178, "beta": 104.63}, "sites": [["Ba", "4e", 0.0263, 0.1768, 0.1905], ["Ba", "4e", 0.4307, 0.6778, 0.7897], ["P", "4e", 0.2221, 0.5715, 0.0321], ["P", "4e", 0.2774, 0.0578, 0.9805], ["O", "4e", 0.114, 0.0932, 0.9164], ["O", "4e", 0.1446, 0.6873, 0.1074], ["O", "4e", 0.164, 0.5666, 0.8624], ["O", "4e", 0.3237, 0.5993, 0.4424], ["O", "4e", 0.3338, 0.1023, 0.1442], ["O", "4e", 0.3895, 0.5723, 0.0853], ["F", "4e", 0.1763, 0.0934, 0.5859], ["F", "4e", 0.3582, 0.1786, 0.8933]], "relaxed_in": "r²SCAN", "starting_structure": "a calculated one from the Materials Project"}, "ground_state": {"method": "r²SCAN", "program": "our DFT code", "energy_above_hull_meV_per_atom": 0, "magnetic_order": "none"}, "run_times": {"this_property": ["Our DFT code, r²SCAN single point with Bader charges (48 atoms, 60 k-points): 35 s on 16 vCPUs (AMD EPYC)."]}}